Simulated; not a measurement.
{"material": "Ni on GaN(10-10)", "family": "contacts to nitride semiconductors", "design": {"semiconductor": "GaN", "face": "(10-10)", "contact": "Ni"}, "name": "Ni on GaN(10-10)", "semiconductor": "GaN", "semiconductor_face": "(10-10)", "contact": "Ni", "contact_structure": "fcc", "contact_space_group": "Fm-3m", "spin": "collinear, started from parallel moments", "terminating_element": null, "segregated_element": null, "method": "Periodic cells of alternating semiconductor and contact, each with two interfaces and its own orientation of the contact, which takes the strain. The learned potential PET-MAD chose each cell's endings and arrangement. Our DFT code then relaxed all but the semiconductor's middle in r²SCAN (PAW, 480 eV). A barrier joins r²SCAN's Fermi level to the bulk's HSE06 band edges through the electrostatic potential in that middle, with spin–orbit coupling in the valence edge. It and the interface energy are means of the cell's two interfaces. The interface energy is against the bulk semiconductor and the strained contact, whose strain energy is r²SCAN's, at the chemical potentials given, which are in the middle of any range that is left free, and against the pure element for any added atoms. What any stress in that crystal adds to their difference is taken out. The comparison with measurements doesn't test that strain energy. The interface energy with no reservoir has each cell at the potentials that favour it least, of those that the two crystals allow. A relaxation has settled once its forces are under 0.12 eV/Å and the next step promises under 0.03 eV, or once they are under 0.35 eV/Å and two steps have gained under 0.03 eV.", "check_against_measurements": {"summary": "This method failed its comparison with measurements on such contacts. Against published electron barriers of 13 contacts on GaN and AlN, it was 1.16 eV off (root mean square), though studies of n-type and p-type layers differ by more than that among themselves. Within one study, the difference between two contacts was 1.00 eV off, which is worse than the 0.42 eV of predicting none. AlGaN₂, BN, most compounds and interface energies are unchecked. That comparison came before the search was made to favour stoichiometric faces, and a rerun of most of its cases was still worse than predicting none. The calculated gaps of GaN and AlN are 3.15 and 5.61 eV, against a measured 3.43 (Liu et al., MRS Proceedings) and 6.02 (Physical Review B 82, 075208, 2010). So these values are this method's, and aren't known to be a real contact's.", "properties": {}}, "notes": ["every interface is clean and at 0 K; the search lets the outer 3 to 4 Å of each crystal mix, which for a reactive metal can take up most or all of the contact, as that may be only 11 Å thick", "the search is short and can miss the lowest arrangement, and the barriers have no image lowering or band bending", "the k-mesh is shifted to leave out the zone's centre, so states at a band's very edge aren't sampled; a negative barrier means that the Fermi level lies in the band, and its size is rough", "VASP supplied the band edges' small steps from the k-mesh to the true extrema, and the spin–orbit shift", "in choosing the cells, any more or less N than a stoichiometric face has was priced at whichever end of the semiconductor's range of chemical potentials favours it least"], "electron_barrier_eV": 1.3, "hole_barrier_eV": 1.85, "hse06_band_gap_eV": 3.15, "interface_energy_J_per_m2": 2.1, "interface_energy_with_no_reservoir_J_per_m2": 2.14, "values_are": "means over the cells", "cells_without_a_result": 0, "barrier_standard_error_eV": 0.14, "barrier_standard_error_is": "from the 0.27 eV by which such a contact's cells usually scatter", "chemical_potentials_against_the_elements_eV": {"Ga": -0.65, "N": -0.65, "Ni": 0.0}, "cells": [{"contact_face": "(111)", "contact_strains_percent": [3.1, -5.7], "area_angstrom2": 66.2, "formula": "Ga65N64Ni90", "electron_barrier_eV": 1.49, "hole_barrier_eV": 1.66, "interface_energy_J_per_m2": 1.95, "k_mesh": [4, 4, 1], "largest_force_eV_per_angstrom": 0.076, "relaxation_settled": true, "thickest_mixed_layer_angstrom": 0.4, "contact_atoms": 90, "contact_atoms_over_3.6_angstrom_from_the_semiconductors": 59, "structure_from_the_learned_potential": {"lattice_angstrom": [[-6.377, 0.0, 0.0], [-3.188, -10.388, 0.0], [2.834, 1.161, 36.444]], "species": ["Ni", "Ni", "Ni", "Ni", "Ni", "Ni", "Ni", "Ni", "Ni", "Ni", "Ni", "Ni", "Ni", "Ni", "Ni", "Ni", "Ni", "Ni", "Ni", "Ga", "Ni", "Ni", "Ni", "Ni", "Ni", "Ni", "Ga", "N", "N", "N", "Ga", "Ga", "Ga", "N", "Ga", "Ga", "Ga", "N", "Ga", "N", "N", "N", "N", "Ga", "Ga", "N", "Ga", "N", "N", "Ga", "N", "N", "Ga", "N", "N", "Ga", "Ga", "Ga", "Ga", "N", "Ga", "N", "Ga", "N", "Ga", "N", "Ga", "N", "Ga", "N", "Ga", "N", "Ga", "N", "Ga", "N", "Ga", "N", "Ga", "N", "Ga", "N", "Ga", "N", "Ga", "N", "Ga", "N", "Ga", "N", "Ga", "N", "Ga", "N", "Ga", "N", "Ga", "N", "Ga", "N", "Ga", "N", "Ga", "N", "Ga", "N", "Ga", "N", "Ga", "N", "Ga", "N", "Ga", "N", "Ga", "N", "Ga", "N", "Ga", "N", "Ga", "N", "Ga", "Ga", "N", "N", "Ga", "N", "Ga", "N", "Ga", "N", "Ga", "N", "Ga", "Ga", "N", "N", "N", "N", "N", "N", "Ga", "Ga", "Ga", "Ga", "N", "Ga", "Ga", "Ga", "N", "N", "Ga", "N", "Ni", "Ni", "Ni", "Ni", "Ni", "Ni", "Ni", "Ni", "Ni", "Ni", "Ni", "Ni", "Ni", "Ni", "Ni", "Ni", "Ni", "Ni", "Ni", "Ni", "Ni", "Ni", "Ni", "Ni", "Ni", "Ni", "Ni", "Ni", "Ni", "Ni", "Ni", "Ni", "Ni", "Ni", "Ni", "Ni", "Ni", "Ni", "Ni", "Ni", "Ni", "Ni", "Ni", "Ni", "Ni", "Ni", "Ni", "Ni", "Ni", "Ni", "Ni", "Ni", "Ni", "Ni", "Ni", "Ni", "Ni", "Ni", "Ni", "Ni", "Ni", "Ni", "Ni", "Ni", "Ni"], "cartesian_positions_angstrom": [[-7.089, -4.615, -14.285], [-3.376, -10.198, -14.286], [-4.88, -3.806, -14.275], [-7.568, -9.409, -14.264], [-5.378, -8.588, -14.27], [-2.39, -0.644, -14.241], [-4.622, -1.436, -14.23], [-7.356, -7.006, -14.226], [-6.876, -2.202, -14.237], [-5.116, -6.225, -14.227], [-2.884, -5.442, -14.211], [-2.716, -2.997, -14.115], [-3.195, -7.793, -14.109], [-4.708, -9.805, -12.359], [-4.227, -5.012, -12.33], [-3.728, -0.239, -12.32], [-6.655, -8.267, -12.294], [-5.992, -1.021, -12.296], [-6.435, -5.836, -12.28], [-6.227, -3.473, -12.271], [-2.034, -4.285, -12.253], [-8.862, -9.082, -12.222], [-2.189, -6.753, -11.99], [-1.801, -1.898, -11.97], [-4.506, -7.406, -11.959], [-4.124, -2.571, -11.932], [-4.792, -0.003, -10.143], [-4.745, -1.984, -10.147], [-8.02, -7.101, -10.137], [-4.782, -7.151, -10.095], [-1.605, 0.027, -10.086], [-7.971, -5.15, -10.065], [-4.771, -5.201, -10.058], [-1.589, -1.919, -10.064], [-6.409, -7.787, -9.268], [-6.355, -2.581, -9.215], [-3.19, -7.804, -9.21], [-6.405, -9.733, -9.187], [-3.169, -2.598, -9.191], [-3.178, -9.748, -9.176], [-6.363, -4.534, -9.164], [-3.187, -4.539, -9.137], [-6.389, -7.154, -7.393], [-3.196, 0.001, -7.348], [-6.374, -0.005, -7.338], [-6.366, -1.957, -7.363], [-6.376, -5.2, -7.334], [-3.192, -7.159, -7.357], [-3.187, -1.952, -7.348], [-3.185, -5.208, -7.318], [-4.787, -9.749, -6.44], [-7.972, -9.746, -6.429], [-4.794, -7.792, -6.454], [-1.59, -4.552, -6.425], [-4.783, -4.557, -6.424], [-7.971, -7.791, -6.444], [-1.588, -2.594, -6.44], [-4.778, -2.599, -6.435], [-1.593, -5.195, -4.59], [-7.97, -7.151, -4.603], [-4.783, -5.198, -4.59], [-4.786, -7.154, -4.608], [-7.97, -10.388, -4.593], [-4.783, -1.956, -4.598], [-4.783, -10.386, -4.597], [-1.593, -1.955, -4.6], [-3.188, -7.789, -3.682], [-3.188, -9.746, -3.682], [-6.377, -7.789, -3.682], [-6.377, -9.746, -3.682], [-6.377, -2.595, -3.682], [-6.377, -4.552, -3.682], [-3.188, -2.595, -3.682], [-3.188, -4.552, -3.682], [-6.377, -5.192, -1.841], [-6.377, -7.148, -1.841], [-3.188, -5.192, -1.841], [-3.188, -7.148, -1.841], [-6.377, -10.386, -1.841], [-3.188, -1.955, -1.841], [-3.188, -10.386, -1.841], [-6.377, -1.955, -1.841], [-7.971, -7.789, -0.92], [-7.971, -9.746, -0.92], [-4.783, -7.789, -0.92], [-4.783, -9.746, -0.92], [-4.783, -2.595, -0.92], [-4.783, -4.552, -0.92], [-1.594, -2.595, -0.92], [-1.594, -4.552, -0.92], [-4.783, -5.192, 0.92], [-4.783, -7.148, 0.92], [-1.594, -5.192, 0.92], [-7.971, -7.148, 0.92], [-4.783, -10.386, 0.92], [-1.594, -1.955, 0.92], [-7.971, -10.386, 0.92], [-4.783, -1.955, 0.92], [-6.377, -7.789, 1.841], [-6.377, -9.746, 1.841], [-3.188, -7.789, 1.841], [-3.188, -9.746, 1.841], [-3.188, -2.595, 1.841], [-3.188, -4.552, 1.841], [-6.377, -2.595, 1.841], [-6.377, -4.552, 1.841], [-3.188, -5.192, 3.682], [-3.188, -7.148, 3.682], [-6.377, -5.192, 3.682], [-6.377, -7.148, 3.682], [-3.188, -10.386, 3.682], [-6.377, -1.955, 3.682], [-6.377, -10.386, 3.682], [-3.188, -1.955, 3.682], [-4.783, -7.792, 4.59], [-4.786, -9.748, 4.604], [-7.97, -7.788, 4.59], [-7.97, -9.744, 4.6], [-1.594, -2.594, 4.596], [-1.593, -4.552, 4.607], [-4.782, -2.596, 4.59], [-4.784, -4.552, 4.601], [-4.782, 0.006, 6.44], [-4.782, -5.19, 6.441], [-4.783, -1.949, 6.424], [-4.784, -7.146, 6.423], [-1.603, 0.004, 6.449], [-7.969, -7.141, 6.425], [-7.964, -5.184, 6.452], [-1.594, -1.953, 6.436], [-3.187, -7.792, 7.32], [-3.19, -9.743, 7.349], [-6.378, -7.788, 7.328], [-3.193, -4.54, 7.36], [-6.37, -2.598, 7.333], [-3.195, -2.588, 7.339], [-6.364, -4.55, 7.384], [-6.386, -9.742, 7.383], [-3.195, -7.118, 9.141], [-6.37, -7.122, 9.16], [-6.36, -1.94, 9.163], [-3.209, -1.926, 9.172], [-6.372, 0.006, 9.2], [-3.179, -5.18, 9.207], [-6.353, -5.179, 9.251], [-3.213, 0.021, 9.256], [-1.59, -4.505, 10.067], [-4.786, -7.779, 10.056], [-1.598, -2.559, 10.06], [-7.972, -7.728, 10.068], [-4.774, -9.736, 10.086], [-8.01, -9.682, 10.119], [-4.784, -2.56, 10.132], [-4.755, -4.556, 10.202], [-4.058, -5.225, 11.93], [-4.461, -10.049, 11.941], [-1.755, -4.542, 11.958], [-8.526, -9.376, 11.972], [-5.652, -1.32, 12.205], [-5.938, -3.704, 12.204], [-3.426, -0.529, 12.254], [-6.175, -6.125, 12.253], [-8.378, -6.901, 12.259], [-6.392, -8.479, 12.263], [-3.694, -2.87, 12.285], [-4.199, -7.639, 12.295], [-1.494, -2.078, 12.324], [-3.507, -8.934, 14.111], [-3.029, -4.143, 14.135], [-0.616, -0.893, 14.183], [-4.774, -0.104, 14.175], [-7.489, -5.698, 14.184], [-5.249, -4.921, 14.18], [-3.339, -6.477, 14.183], [-5.715, -9.726, 14.183], [-7.221, -3.338, 14.204], [-7.727, -8.11, 14.202], [-5.044, -2.508, 14.221], [-5.529, -7.32, 14.25], [-2.833, -1.727, 14.262], [-2.436, -5.344, 16.184], [-6.597, -4.55, 16.202], [-4.392, -3.744, 16.178], [-2.187, -2.962, 16.204], [-2.688, -7.738, 16.175], [-6.862, -6.94, 16.221], [-4.652, -6.143, 16.209], [-9.299, -10.132, 16.175], [-7.085, -9.336, 16.184], [-4.874, -8.554, 16.187], [-6.37, -2.145, 16.209], [-4.168, -1.342, 16.219], [-1.943, -0.559, 16.212], [-8.201, -6.575, 18.207], [-5.989, -5.783, 18.218], [-3.778, -4.977, 18.184], [-1.562, -4.191, 18.206], [-8.436, -8.966, 18.177], [-6.228, -8.179, 18.204], [-4.028, -7.38, 18.198], [-5.502, -0.979, 18.208], [-3.286, -0.184, 18.194], [-4.259, -9.784, 18.194], [-5.736, -3.381, 18.201], [-3.537, -2.581, 18.205], [-1.326, -1.794, 18.219], [-7.574, -7.802, 20.211], [-5.379, -7.015, 20.229], [-3.172, -6.206, 20.194], [-7.325, -5.427, 20.24], [-4.627, 0.194, 20.175], [-5.594, -9.419, 20.185], [-3.396, -8.616, 20.188], [-4.89, -2.205, 20.225], [-2.677, -1.416, 20.201], [-0.456, -0.636, 20.23], [-5.118, -4.621, 20.189], [-2.905, -3.817, 20.189], [-7.065, -3.031, 20.218]]}, "structure_relaxed_in_r2scan": {"lattice_angstrom": [[-6.377, 0.0, 0.0], [-3.188, -10.388, 0.0], [2.711, 1.085, 36.538]], "species": ["Ni", "Ni", "Ni", "Ni", "Ni", "Ni", "Ni", "Ni", "Ni", "Ni", "Ni", "Ni", "Ni", "Ni", "Ni", "Ni", "Ni", "Ni", "Ni", "Ga", "Ni", "Ni", "Ni", "Ni", "Ni", "Ni", "Ga", "N", "N", "N", "Ga", "Ga", "Ga", "N", "Ga", "Ga", "Ga", "N", "Ga", "N", "N", "N", "N", "Ga", "Ga", "N", "Ga", "N", "N", "Ga", "N", "N", "Ga", "N", "N", "Ga", "Ga", "Ga", "Ga", "N", "Ga", "N", "Ga", "N", "Ga", "N", "Ga", "N", "Ga", "N", "Ga", "N", "Ga", "N", "Ga", "N", "Ga", "N", "Ga", "N", "Ga", "N", "Ga", "N", "Ga", "N", "Ga", "N", "Ga", "N", "Ga", "N", "Ga", "N", "Ga", "N", "Ga", "N", "Ga", "N", "Ga", "N", "Ga", "N", "Ga", "N", "Ga", "N", "Ga", "N", "Ga", "N", "Ga", "N", "Ga", "N", "Ga", "N", "Ga", "N", "Ga", "N", "Ga", "Ga", "N", "N", "Ga", "N", "Ga", "N", "Ga", "N", "Ga", "N", "Ga", "Ga", "N", "N", "N", "N", "N", "N", "Ga", "Ga", "Ga", "Ga", "N", "Ga", "Ga", "Ga", "N", "N", "Ga", "N", "Ni", "Ni", "Ni", "Ni", "Ni", "Ni", "Ni", "Ni", "Ni", "Ni", "Ni", "Ni", "Ni", "Ni", "Ni", "Ni", "Ni", "Ni", "Ni", "Ni", "Ni", "Ni", "Ni", "Ni", "Ni", "Ni", "Ni", "Ni", "Ni", "Ni", "Ni", "Ni", "Ni", "Ni", "Ni", "Ni", "Ni", "Ni", "Ni", "Ni", "Ni", "Ni", "Ni", "Ni", "Ni", "Ni", "Ni", "Ni", "Ni", "Ni", "Ni", "Ni", "Ni", "Ni", "Ni", "Ni", "Ni", "Ni", "Ni", "Ni", "Ni", "Ni", "Ni", "Ni", "Ni"], "cartesian_positions_angstrom": [[-7.081, -4.614, -14.333], [-3.384, -10.203, -14.314], [-4.855, -3.81, -14.32], [-7.57, -9.404, -14.278], [-5.374, -8.581, -14.281], [-2.392, -0.644, -14.256], [-4.6, -1.437, -14.262], [-7.33, -6.995, -14.269], [-6.85, -2.189, -14.294], [-5.088, -6.225, -14.263], [-2.87, -5.445, -14.246], [-2.69, -3.001, -14.162], [-3.173, -7.801, -14.162], [-4.726, -9.815, -12.369], [-4.23, -5.024, -12.363], [-3.743, -0.25, -12.333], [-6.7, -8.269, -12.298], [-6.002, -1.032, -12.315], [-6.433, -5.835, -12.324], [-6.236, -3.467, -12.312], [-2.046, -4.279, -12.28], [-8.887, -9.089, -12.258], [-2.208, -6.731, -12.02], [-1.806, -1.883, -11.983], [-4.537, -7.421, -11.968], [-4.126, -2.601, -11.914], [-4.794, -0.002, -10.134], [-4.755, -1.97, -10.116], [-8.014, -7.104, -10.12], [-4.787, -7.145, -10.068], [-1.609, 0.021, -10.079], [-7.975, -5.16, -10.075], [-4.766, -5.206, -10.063], [-1.594, -1.912, -10.041], [-6.41, -7.777, -9.25], [-6.362, -2.578, -9.214], [-3.19, -7.795, -9.212], [-6.406, -9.724, -9.176], [-3.174, -2.593, -9.19], [-3.181, -9.741, -9.171], [-6.367, -4.53, -9.171], [-3.186, -4.535, -9.134], [-6.389, -7.15, -7.376], [-3.197, 0.001, -7.344], [-6.374, -0.004, -7.338], [-6.368, -1.955, -7.354], [-6.377, -5.198, -7.338], [-3.192, -7.155, -7.35], [-3.189, -1.95, -7.339], [-3.186, -5.206, -7.319], [-4.787, -9.746, -6.435], [-7.973, -9.744, -6.424], [-4.793, -7.791, -6.451], [-1.59, -4.55, -6.423], [-4.784, -4.554, -6.423], [-7.973, -7.791, -6.441], [-1.59, -2.594, -6.439], [-4.78, -2.599, -6.435], [-1.593, -5.195, -4.591], [-7.971, -7.149, -4.598], [-4.784, -5.197, -4.591], [-4.785, -7.152, -4.603], [-7.971, -10.389, -4.593], [-4.783, -1.956, -4.594], [-4.783, -10.386, -4.597], [-1.593, -1.954, -4.597], [-3.188, -7.789, -3.682], [-3.188, -9.746, -3.682], [-6.377, -7.789, -3.682], [-6.377, -9.746, -3.682], [-6.377, -2.595, -3.682], [-6.377, -4.552, -3.682], [-3.188, -2.595, -3.682], [-3.188, -4.552, -3.682], [-6.377, -5.192, -1.841], [-6.377, -7.148, -1.841], [-3.188, -5.192, -1.841], [-3.188, -7.148, -1.841], [-6.377, -10.386, -1.841], [-3.188, -1.955, -1.841], [-3.188, -10.386, -1.841], [-6.377, -1.955, -1.841], [-7.971, -7.789, -0.92], [-7.971, -9.746, -0.92], [-4.783, -7.789, -0.92], [-4.783, -9.746, -0.92], [-4.783, -2.595, -0.92], [-4.783, -4.552, -0.92], [-1.594, -2.595, -0.92], [-1.594, -4.552, -0.92], [-4.783, -5.192, 0.92], [-4.783, -7.148, 0.92], [-1.594, -5.192, 0.92], [-7.971, -7.148, 0.92], [-4.783, -10.386, 0.92], [-1.594, -1.955, 0.92], [-7.971, -10.386, 0.92], [-4.783, -1.955, 0.92], [-6.377, -7.789, 1.841], [-6.377, -9.746, 1.841], [-3.188, -7.789, 1.841], [-3.188, -9.746, 1.841], [-3.188, -2.595, 1.841], [-3.188, -4.552, 1.841], [-6.377, -2.595, 1.841], [-6.377, -4.552, 1.841], [-3.188, -5.192, 3.682], [-3.188, -7.148, 3.682], [-6.377, -5.192, 3.682], [-6.377, -7.148, 3.682], [-3.188, -10.386, 3.682], [-6.377, -1.955, 3.682], [-6.377, -10.386, 3.682], [-3.188, -1.955, 3.682], [-4.784, -7.793, 4.588], [-4.784, -9.747, 4.596], [-7.971, -7.789, 4.591], [-7.97, -9.743, 4.592], [-1.595, -2.597, 4.593], [-1.594, -4.552, 4.604], [-4.783, -2.598, 4.588], [-4.783, -4.552, 4.595], [-4.784, 0.005, 6.433], [-4.785, -5.194, 6.436], [-4.785, -1.949, 6.415], [-4.788, -7.146, 6.417], [-1.601, 0.002, 6.441], [-7.973, -7.142, 6.423], [-7.971, -5.187, 6.452], [-1.596, -1.954, 6.427], [-3.194, -7.792, 7.32], [-3.19, -9.741, 7.334], [-6.381, -7.792, 7.327], [-3.201, -4.543, 7.356], [-6.372, -2.601, 7.325], [-3.198, -2.593, 7.327], [-6.367, -4.551, 7.366], [-6.385, -9.742, 7.358], [-3.212, -7.116, 9.138], [-6.378, -7.124, 9.156], [-6.364, -1.94, 9.148], [-3.207, -1.927, 9.152], [-6.375, 0.006, 9.189], [-3.2, -5.174, 9.217], [-6.365, -5.18, 9.233], [-3.209, 0.023, 9.229], [-1.598, -4.511, 10.036], [-4.794, -7.801, 10.064], [-1.602, -2.577, 10.047], [-7.987, -7.743, 10.061], [-4.776, -9.744, 10.05], [-8.004, -9.689, 10.078], [-4.781, -2.551, 10.111], [-4.79, -4.542, 10.207], [-3.952, -5.23, 11.978], [-4.422, -10.016, 11.952], [-1.673, -4.483, 11.978], [-8.47, -9.328, 11.986], [-5.596, -1.288, 12.217], [-5.818, -3.686, 12.141], [-3.387, -0.476, 12.26], [-6.11, -6.082, 12.258], [-8.322, -6.86, 12.274], [-6.334, -8.419, 12.274], [-3.613, -2.825, 12.287], [-4.136, -7.623, 12.311], [-1.43, -2.035, 12.313], [-3.478, -8.905, 14.156], [-2.99, -4.113, 14.164], [-0.572, -0.863, 14.181], [-4.747, -0.088, 14.199], [-7.45, -5.682, 14.195], [-5.217, -4.902, 14.191], [-3.286, -6.454, 14.198], [-5.69, -9.701, 14.194], [-7.165, -3.318, 14.171], [-7.683, -8.093, 14.209], [-4.983, -2.491, 14.202], [-5.476, -7.294, 14.259], [-2.772, -1.692, 14.267], [-2.427, -5.337, 16.214], [-6.595, -4.542, 16.206], [-4.388, -3.746, 16.199], [-2.176, -2.955, 16.22], [-2.677, -7.732, 16.211], [-6.852, -6.936, 16.233], [-4.638, -6.146, 16.224], [-9.291, -10.128, 16.21], [-7.086, -9.336, 16.209], [-4.87, -8.55, 16.222], [-6.358, -2.142, 16.199], [-4.154, -1.35, 16.228], [-1.931, -0.549, 16.225], [-8.217, -6.592, 18.24], [-6.008, -5.796, 18.238], [-3.798, -4.993, 18.222], [-1.582, -4.209, 18.233], [-8.461, -8.986, 18.224], [-6.25, -8.196, 18.229], [-4.047, -7.395, 18.241], [-5.521, -0.997, 18.23], [-3.308, -0.205, 18.224], [-4.285, -9.801, 18.24], [-5.758, -3.395, 18.218], [-3.553, -2.6, 18.235], [-1.343, -1.808, 18.239], [-7.63, -7.848, 20.258], [-5.427, -7.054, 20.266], [-3.216, -6.254, 20.24], [-7.377, -5.472, 20.279], [-4.691, 0.149, 20.221], [-5.659, -9.45, 20.242], [-3.453, -8.66, 20.255], [-4.937, -2.25, 20.251], [-2.724, -1.456, 20.242], [-0.509, -0.682, 20.27], [-5.176, -4.665, 20.223], [-2.958, -3.861, 20.236], [-7.117, -3.077, 20.251]]}}, {"contact_face": "(110)", "contact_strains_percent": [1.1, -4.2], "area_angstrom2": 66.2, "formula": "Ga64N64Ni80", "electron_barrier_eV": 1.03, "hole_barrier_eV": 2.12, "interface_energy_J_per_m2": 2.47, "k_mesh": [4, 4, 1], "largest_force_eV_per_angstrom": 0.059, "relaxation_settled": true, "thickest_mixed_layer_angstrom": 0.0, "contact_atoms": 80, "contact_atoms_over_3.6_angstrom_from_the_semiconductors": 48, "structure_from_the_learned_potential": {"lattice_angstrom": [[6.377, 5.194, 0.0], [-6.377, 5.194, 0.0], [0.798, 0.659, 35.215]], "species": ["Ni", "Ni", "Ni", "Ni", "Ni", "Ni", "Ni", "Ni", "Ni", "Ni", "Ni", "Ni", "Ni", "Ni", "Ni", "Ni", "Ni", "Ni", "Ni", "Ni", "Ni", "Ni", "Ni", "Ni", "N", "Ga", "Ga", "Ga", "N", "N", "Ga", "N", "Ga", "N", "N", "N", "Ga", "Ga", "N", "Ga", "N", "Ga", "N", "Ga", "Ga", "Ga", "N", "N", "Ga", "N", "Ga", "N", "N", "N", "Ga", "Ga", "N", "N", "N", "Ga", "N", "Ga", "Ga", "Ga", "Ga", "N", "Ga", "N", "Ga", "N", "Ga", "N", "Ga", "N", "Ga", "N", "Ga", "N", "Ga", "N", "Ga", "N", "Ga", "N", "Ga", "N", "Ga", "N", "Ga", "N", "Ga", "N", "Ga", "N", "Ga", "N", "Ga", "N", "Ga", "N", "Ga", "N", "Ga", "N", "Ga", "N", "Ga", "N", "Ga", "N", "Ga", "N", "Ga", "N", "Ga", "N", "Ga", "N", "Ga", "N", "Ga", "N", "Ga", "N", "Ga", "N", "Ga", "N", "N", "Ga", "N", "Ga", "Ga", "Ga", "N", "N", "Ga", "N", "N", "Ga", "Ga", "N", "N", "Ga", "N", "Ga", "N", "N", "Ga", "Ga", "Ga", "N", "Ni", "Ni", "Ni", "Ni", "Ni", "Ni", "Ni", "Ni", "Ni", "Ni", "Ni", "Ni", "Ni", "Ni", "Ni", "Ni", "Ni", "Ni", "Ni", "Ni", "Ni", "Ni", "Ni", "Ni", "Ni", "Ni", "Ni", "Ni", "Ni", "Ni", "Ni", "Ni", "Ni", "Ni", "Ni", "Ni", "Ni", "Ni", "Ni", "Ni", "Ni", "Ni", "Ni", "Ni", "Ni", "Ni", "Ni", "Ni", "Ni", "Ni", "Ni", "Ni", "Ni", "Ni", "Ni", "Ni"], "cartesian_positions_angstrom": [[-2.767, 2.787, -15.946], [-0.348, 3.312, -15.941], [-5.988, 5.293, -15.829], [-3.525, 5.98, -15.809], [2.054, 3.934, -15.843], [-1.175, 6.71, -15.814], [1.219, 7.365, -15.827], [4.435, 4.558, -15.791], [0.437, 5.319, -14.878], [2.878, 5.991, -14.77], [-1.18, 1.409, -14.665], [-1.9, 4.725, -14.668], [1.286, 1.96, -14.55], [-4.481, 4.152, -14.526], [-2.792, 7.881, -14.368], [-0.386, 8.492, -14.318], [-2.858, 2.818, -13.59], [-0.31, 3.31, -13.538], [1.318, 6.97, -13.325], [1.941, 4.348, -13.3], [4.316, 4.771, -13.285], [-3.28, 5.655, -12.979], [-6.142, 5.43, -12.966], [-0.439, 5.469, -12.736], [1.283, 5.592, -12.117], [-1.623, 7.901, -12.109], [1.821, 8.777, -12.04], [1.469, 2.48, -11.999], [5.066, 5.71, -11.894], [-1.885, 5.994, -11.819], [-1.532, 2.434, -11.816], [-4.727, 5.728, -11.764], [1.569, 5.151, -10.208], [-1.579, 8.396, -10.182], [1.585, 3.176, -10.154], [1.616, 8.504, -10.11], [4.816, 5.127, -10.084], [-1.637, 5.186, -10.084], [-1.598, 3.222, -10.071], [-4.787, 5.248, -9.888], [3.165, 5.805, -9.275], [0.017, 7.766, -9.261], [0.007, 5.812, -9.234], [-3.17, 7.785, -9.22], [3.167, 7.765, -9.196], [0.004, 2.601, -9.148], [-0.039, 0.658, -9.112], [-3.167, 5.847, -9.096], [3.176, 5.191, -7.38], [0.0, 8.412, -7.398], [0.005, 5.202, -7.363], [3.191, 3.241, -7.383], [-3.191, 3.219, -7.36], [0.004, 3.248, -7.338], [-0.014, 10.367, -7.298], [-3.178, 5.178, -7.288], [1.596, 5.832, -6.452], [4.76, 5.828, -6.437], [-1.579, 5.833, -6.425], [-1.592, 7.789, -6.45], [-4.787, 5.829, -6.416], [1.587, 7.785, -6.441], [1.604, 2.596, -6.433], [-1.595, 2.591, -6.429], [1.596, 5.196, -4.6], [1.597, 3.24, -4.603], [-1.588, 5.194, -4.586], [-1.595, 3.237, -4.6], [4.776, 5.191, -4.591], [-1.594, 8.43, -4.612], [-4.783, 5.19, -4.58], [1.592, 8.428, -4.606], [0.0, 2.599, -3.682], [0.0, 0.642, -3.682], [-3.188, 2.599, -3.682], [3.188, 5.836, -3.682], [3.188, 2.599, -3.682], [-3.188, 5.836, -3.682], [0.0, 7.792, -3.682], [0.0, 5.836, -3.682], [3.188, 5.196, -1.841], [3.188, 3.239, -1.841], [0.0, 5.196, -1.841], [0.0, 3.239, -1.841], [0.0, 0.002, -1.841], [0.0, 8.433, -1.841], [-3.188, 5.196, -1.841], [-3.188, 3.239, -1.841], [1.594, 2.599, -0.92], [-4.783, 5.836, -0.92], [-1.594, 2.599, -0.92], [4.783, 5.836, -0.92], [-1.594, 7.792, -0.92], [-1.594, 5.836, -0.92], [1.594, 7.792, -0.92], [1.594, 5.836, -0.92], [4.783, 5.196, 0.92], [-1.594, 8.433, 0.92], [1.594, 5.196, 0.92], [1.594, 3.239, 0.92], [-4.783, 5.196, 0.92], [1.594, 8.433, 0.92], [-1.594, 5.196, 0.92], [-1.594, 3.239, 0.92], [3.188, 2.599, 1.841], [-3.188, 5.836, 1.841], [0.0, 2.599, 1.841], [0.0, 0.642, 1.841], [0.0, 7.792, 1.841], [0.0, 5.836, 1.841], [-3.188, 2.599, 1.841], [3.188, 5.836, 1.841], [0.0, 0.002, 3.682], [0.0, 8.433, 3.682], [3.188, 5.196, 3.682], [3.188, 3.239, 3.682], [-3.188, 5.196, 3.682], [-3.188, 3.239, 3.682], [0.0, 5.196, 3.682], [0.0, 3.239, 3.682], [-1.585, 7.779, 4.549], [-1.597, 5.82, 4.609], [1.585, 2.577, 4.553], [-4.782, 5.816, 4.638], [1.599, 7.812, 4.608], [1.597, 5.858, 4.586], [-1.602, 2.604, 4.617], [4.785, 5.846, 4.622], [-1.57, 8.456, 6.35], [1.599, 5.211, 6.397], [1.558, 3.266, 6.362], [-1.615, 5.179, 6.446], [4.803, 5.202, 6.462], [-4.765, 5.181, 6.506], [1.604, 8.421, 6.479], [-1.614, 3.219, 6.515], [3.185, 2.667, 7.142], [-0.002, 5.832, 7.317], [-3.166, 5.921, 7.357], [-0.039, 7.798, 7.336], [0.035, 2.544, 7.332], [3.181, 5.789, 7.397], [0.016, 0.62, 7.427], [3.168, 7.762, 7.452], [3.242, 3.153, 9.014], [0.066, 5.046, 9.063], [-0.292, 8.609, 9.072], [0.291, 3.126, 9.141], [3.066, 5.098, 9.245], [-2.96, 6.19, 9.287], [-0.028, 0.128, 9.356], [-3.494, 3.011, 9.361], [1.161, 8.076, 9.976], [1.836, 2.839, 10.218], [-1.689, 8.265, 10.227], [-0.464, 2.192, 10.532], [3.535, 6.962, 10.548], [-3.464, 4.384, 10.574], [1.286, 5.92, 10.787], [-1.262, 5.426, 10.836], [-5.17, 5.908, 11.566], [5.176, 5.298, 11.615], [-2.887, 6.758, 11.771], [2.88, 4.57, 11.799], [0.415, 4.018, 11.913], [-0.306, 7.334, 11.912], [-1.904, 3.406, 12.019], [2.026, 7.93, 12.129], [-0.352, 1.972, 13.04], [-3.566, 4.78, 13.075], [3.645, 6.543, 13.096], [0.413, 9.322, 13.06], [-1.934, 8.588, 13.055], [1.982, 2.705, 13.074], [1.247, 5.919, 13.188], [-1.17, 5.395, 13.189], [-2.76, 6.682, 14.343], [2.824, 4.617, 14.357], [0.397, 3.977, 14.367], [-0.334, 7.328, 14.364], [5.204, 5.304, 14.341], [2.039, 7.946, 14.428], [-5.151, 5.988, 14.337], [-1.974, 3.361, 14.374], [-1.954, 8.575, 15.606], [3.61, 6.587, 15.617], [1.23, 5.959, 15.62], [0.437, 9.257, 15.608], [-0.387, 2.041, 15.601], [-3.545, 4.724, 15.596], [2.012, 2.709, 15.607], [-1.159, 5.355, 15.619], [5.201, 5.295, 16.871], [-1.968, 3.391, 16.831], [2.038, 7.961, 16.867], [-5.16, 5.974, 16.856], [0.419, 3.996, 16.838], [-2.748, 6.643, 16.857], [2.816, 4.632, 16.866], [-0.351, 7.313, 16.852], [-0.402, 2.033, 18.096], [-1.134, 5.377, 18.093], [-3.556, 4.736, 18.111], [2.028, 2.672, 18.114], [1.24, 5.992, 18.04], [-1.961, 8.55, 18.129], [3.605, 6.604, 18.089], [0.436, 9.236, 18.125]]}, "structure_relaxed_in_r2scan": {"lattice_angstrom": [[6.377, 5.194, 0.0], [-6.377, 5.194, 0.0], [0.803, 0.654, 35.31]], "species": ["Ni", "Ni", "Ni", "Ni", "Ni", "Ni", "Ni", "Ni", "Ni", "Ni", "Ni", "Ni", "Ni", "Ni", "Ni", "Ni", "Ni", "Ni", "Ni", "Ni", "Ni", "Ni", "Ni", "Ni", "N", "Ga", "Ga", "Ga", "N", "N", "Ga", "N", "Ga", "N", "N", "N", "Ga", "Ga", "N", "Ga", "N", "Ga", "N", "Ga", "Ga", "Ga", "N", "N", "Ga", "N", "Ga", "N", "N", "N", "Ga", "Ga", "N", "N", "N", "Ga", "N", "Ga", "Ga", "Ga", "Ga", "N", "Ga", "N", "Ga", "N", "Ga", "N", "Ga", "N", "Ga", "N", "Ga", "N", "Ga", "N", "Ga", "N", "Ga", "N", "Ga", "N", "Ga", "N", "Ga", "N", "Ga", "N", "Ga", "N", "Ga", "N", "Ga", "N", "Ga", "N", "Ga", "N", "Ga", "N", "Ga", "N", "Ga", "N", "Ga", "N", "Ga", "N", "Ga", "N", "Ga", "N", "Ga", "N", "Ga", "N", "Ga", "N", "Ga", "N", "Ga", "N", "Ga", "N", "N", "Ga", "N", "Ga", "Ga", "Ga", "N", "N", "Ga", "N", "N", "Ga", "Ga", "N", "N", "Ga", "N", "Ga", "N", "N", "Ga", "Ga", "Ga", "N", "Ni", "Ni", "Ni", "Ni", "Ni", "Ni", "Ni", "Ni", "Ni", "Ni", "Ni", "Ni", "Ni", "Ni", "Ni", "Ni", "Ni", "Ni", "Ni", "Ni", "Ni", "Ni", "Ni", "Ni", "Ni", "Ni", "Ni", "Ni", "Ni", "Ni", "Ni", "Ni", "Ni", "Ni", "Ni", "Ni", "Ni", "Ni", "Ni", "Ni", "Ni", "Ni", "Ni", "Ni", "Ni", "Ni", "Ni", "Ni", "Ni", "Ni", "Ni", "Ni", "Ni", "Ni", "Ni", "Ni"], "cartesian_positions_angstrom": [[-2.78, 2.788, -15.959], [-0.355, 3.332, -15.957], [-5.983, 5.302, -15.887], [-3.551, 5.995, -15.864], [2.032, 3.962, -15.874], [-1.2, 6.716, -15.857], [1.194, 7.362, -15.851], [4.414, 4.563, -15.827], [0.407, 5.338, -14.877], [2.852, 5.999, -14.793], [-1.192, 1.413, -14.726], [-1.922, 4.722, -14.702], [1.249, 1.964, -14.591], [-4.463, 4.138, -14.582], [-2.81, 7.896, -14.402], [-0.402, 8.528, -14.376], [-2.856, 2.813, -13.582], [-0.352, 3.312, -13.547], [1.305, 6.999, -13.328], [1.911, 4.36, -13.302], [4.329, 4.787, -13.32], [-3.274, 5.702, -12.987], [-6.141, 5.432, -12.965], [-0.364, 5.422, -12.65], [1.357, 5.631, -12.086], [-1.628, 7.907, -12.127], [1.828, 8.792, -12.04], [1.445, 2.492, -12.007], [5.064, 5.716, -11.878], [-1.856, 6.001, -11.833], [-1.533, 2.43, -11.8], [-4.725, 5.734, -11.767], [1.582, 5.156, -10.201], [-1.579, 8.405, -10.178], [1.586, 3.184, -10.143], [1.618, 8.521, -10.098], [4.817, 5.133, -10.087], [-1.629, 5.196, -10.092], [-1.597, 3.236, -10.05], [-4.784, 5.263, -9.893], [3.171, 5.814, -9.258], [0.018, 7.772, -9.267], [0.013, 5.818, -9.227], [-3.167, 7.791, -9.225], [3.167, 7.774, -9.196], [0.004, 2.608, -9.147], [-0.035, 0.665, -9.104], [-3.159, 5.855, -9.097], [3.179, 5.195, -7.382], [0.001, 8.415, -7.391], [0.007, 5.205, -7.367], [3.193, 3.244, -7.378], [-3.19, 3.224, -7.349], [0.007, 3.252, -7.328], [-0.011, 10.371, -7.303], [-3.175, 5.181, -7.296], [1.598, 5.835, -6.447], [4.763, 5.831, -6.431], [-1.577, 5.836, -6.422], [-1.591, 7.79, -6.453], [-4.783, 5.833, -6.414], [1.587, 7.786, -6.442], [1.606, 2.598, -6.435], [-1.594, 2.592, -6.43], [1.595, 5.196, -4.603], [1.598, 3.241, -4.598], [-1.588, 5.194, -4.59], [-1.595, 3.239, -4.595], [4.776, 5.191, -4.594], [-1.593, 8.431, -4.608], [-4.783, 5.191, -4.583], [1.592, 8.43, -4.602], [0.0, 2.599, -3.682], [0.0, 0.642, -3.682], [-3.188, 2.599, -3.682], [3.188, 5.836, -3.682], [3.188, 2.599, -3.682], [-3.188, 5.836, -3.682], [0.0, 7.792, -3.682], [0.0, 5.836, -3.682], [3.188, 5.196, -1.841], [3.188, 3.239, -1.841], [0.0, 5.196, -1.841], [0.0, 3.239, -1.841], [0.0, 0.002, -1.841], [0.0, 8.433, -1.841], [-3.188, 5.196, -1.841], [-3.188, 3.239, -1.841], [1.594, 2.599, -0.92], [-4.783, 5.836, -0.92], [-1.594, 2.599, -0.92], [4.783, 5.836, -0.92], [-1.594, 7.792, -0.92], [-1.594, 5.836, -0.92], [1.594, 7.792, -0.92], [1.594, 5.836, -0.92], [4.783, 5.196, 0.92], [-1.594, 8.433, 0.92], [1.594, 5.196, 0.92], [1.594, 3.239, 0.92], [-4.783, 5.196, 0.92], [1.594, 8.433, 0.92], [-1.594, 5.196, 0.92], [-1.594, 3.239, 0.92], [3.188, 2.599, 1.841], [-3.188, 5.836, 1.841], [0.0, 2.599, 1.841], [0.0, 0.642, 1.841], [0.0, 7.792, 1.841], [0.0, 5.836, 1.841], [-3.188, 2.599, 1.841], [3.188, 5.836, 1.841], [0.0, 0.002, 3.682], [0.0, 8.433, 3.682], [3.188, 5.196, 3.682], [3.188, 3.239, 3.682], [-3.188, 5.196, 3.682], [-3.188, 3.239, 3.682], [0.0, 5.196, 3.682], [0.0, 3.239, 3.682], [-1.585, 7.779, 4.555], [-1.596, 5.823, 4.597], [1.586, 2.576, 4.558], [-4.782, 5.816, 4.628], [1.599, 7.81, 4.61], [1.598, 5.857, 4.576], [-1.601, 2.602, 4.619], [4.786, 5.845, 4.614], [-1.564, 8.457, 6.35], [1.6, 5.21, 6.393], [1.56, 3.266, 6.354], [-1.616, 5.179, 6.443], [4.806, 5.2, 6.463], [-4.765, 5.179, 6.506], [1.608, 8.42, 6.469], [-1.61, 3.221, 6.497], [3.187, 2.673, 7.143], [-0.002, 5.838, 7.294], [-3.166, 5.929, 7.339], [-0.032, 7.797, 7.337], [0.034, 2.54, 7.331], [3.183, 5.788, 7.385], [0.017, 0.618, 7.419], [3.178, 7.758, 7.439], [3.25, 3.147, 9.014], [0.064, 5.029, 9.042], [-0.254, 8.601, 9.077], [0.283, 3.121, 9.122], [3.048, 5.096, 9.249], [-2.953, 6.195, 9.279], [-0.022, 0.12, 9.367], [-3.426, 3.044, 9.323], [1.236, 8.018, 9.894], [1.836, 2.829, 10.207], [-1.671, 8.289, 10.226], [-0.452, 2.19, 10.561], [3.499, 6.967, 10.542], [-3.482, 4.408, 10.569], [1.244, 5.911, 10.788], [-1.262, 5.412, 10.82], [-5.186, 5.936, 11.62], [5.159, 5.301, 11.641], [-2.867, 6.733, 11.822], [2.842, 4.564, 11.831], [0.402, 4.012, 11.962], [-0.326, 7.319, 11.943], [-1.93, 3.405, 12.029], [1.998, 7.94, 12.121], [-0.371, 1.971, 13.06], [-3.587, 4.766, 13.099], [3.627, 6.562, 13.107], [0.394, 9.315, 13.104], [-1.954, 8.594, 13.102], [1.988, 2.706, 13.118], [1.246, 5.931, 13.193], [-1.181, 5.385, 13.197], [-2.771, 6.658, 14.39], [2.819, 4.641, 14.395], [0.399, 3.994, 14.399], [-0.352, 7.306, 14.393], [5.195, 5.321, 14.381], [2.024, 7.943, 14.431], [-5.161, 5.991, 14.386], [-1.967, 3.372, 14.398], [-1.962, 8.574, 15.643], [3.602, 6.608, 15.654], [1.226, 5.972, 15.659], [0.427, 9.245, 15.649], [-0.393, 2.056, 15.648], [-3.558, 4.707, 15.64], [2.006, 2.722, 15.651], [-1.166, 5.349, 15.661], [5.193, 5.31, 16.907], [-1.972, 3.393, 16.876], [2.023, 7.952, 16.908], [-5.166, 5.982, 16.898], [0.418, 4.016, 16.884], [-2.754, 6.637, 16.902], [2.807, 4.657, 16.902], [-0.363, 7.301, 16.893], [-0.4, 2.051, 18.145], [-1.149, 5.363, 18.155], [-3.567, 4.712, 18.154], [2.025, 2.696, 18.155], [1.226, 5.996, 18.124], [-1.97, 8.567, 18.163], [3.61, 6.62, 18.147], [0.428, 9.235, 18.158]]}}, {"contact_face": "(111)", "contact_strains_percent": [5.6, -0.2], "area_angstrom2": 66.2, "formula": "Ga65N64Ni83", "electron_barrier_eV": 1.33, "hole_barrier_eV": 1.82, "interface_energy_J_per_m2": 1.96, "rough_electron_barriers_at_the_semiconductors_upper_and_lower_faces_from_the_field_in_its_middle_eV": [1.26, 1.4], "k_mesh": [6, 2, 1], "largest_force_eV_per_angstrom": 0.052, "relaxation_settled": true, "thickest_mixed_layer_angstrom": 0.3, "contact_atoms": 83, "contact_atoms_over_3.6_angstrom_from_the_semiconductors": 55, "structure_from_the_learned_potential": {"lattice_angstrom": [[0.0, 5.194, 0.0], [-12.754, 0.0, 0.0], [4.076, 0.125, 35.972]], "species": ["Ni", "Ni", "Ni", "Ni", "Ni", "Ni", "Ni", "Ni", "Ni", "Ni", "Ni", "Ni", "Ni", "Ni", "Ni", "Ni", "Ni", "Ga", "Ni", "Ni", "Ni", "Ni", "Ni", "Ni", "N", "N", "Ga", "Ga", "Ga", "Ga", "N", "N", "Ga", "Ga", "Ga", "Ga", "N", "N", "N", "N", "N", "N", "Ga", "Ga", "Ga", "N", "Ga", "N", "N", "N", "N", "N", "Ga", "Ga", "Ga", "Ga", "Ga", "N", "Ga", "N", "Ga", "N", "Ga", "N", "Ga", "N", "Ga", "N", "Ga", "N", "Ga", "N", "Ga", "N", "Ga", "N", "Ga", "N", "Ga", "N", "Ga", "N", "Ga", "N", "Ga", "N", "Ga", "N", "Ga", "N", "Ga", "N", "Ga", "N", "Ga", "N", "Ga", "N", "Ga", "N", "Ga", "N", "Ga", "N", "Ga", "N", "Ga", "N", "Ga", "N", "Ga", "N", "Ga", "N", "Ga", "N", "Ga", "N", "Ga", "N", "Ga", "Ga", "N", "N", "N", "N", "Ga", "Ga", "Ga", "Ga", "Ga", "Ga", "N", "N", "N", "N", "N", "N", "N", "N", "Ga", "Ga", "Ga", "Ga", "Ga", "Ga", "N", "N", "Ga", "Ga", "N", "N", "Ni", "Ni", "Ni", "Ni", "Ni", "Ni", "Ni", "Ni", "Ni", "Ni", "Ni", "Ni", "Ni", "Ni", "Ni", "Ni", "Ni", "Ni", "Ni", "Ni", "Ni", "Ni", "Ni", "Ni", "Ni", "Ni", "Ni", "Ni", "Ni", "Ni", "Ni", "Ni", "Ni", "Ni", "Ni", "Ni", "Ni", "Ni", "Ni", "Ni", "Ni", "Ni", "Ni", "Ni", "Ni", "Ni", "Ni", "Ni", "Ni", "Ni", "Ni", "Ni", "Ni", "Ni", "Ni", "Ni", "Ni", "Ni", "Ni", "Ni"], "cartesian_positions_angstrom": [[-5.671, 1.115, -14.192], [-12.09, 5.051, -14.148], [-7.825, 2.44, -14.155], [-1.434, 3.717, -14.131], [-3.613, 4.979, -14.121], [-5.704, 3.736, -14.134], [-9.969, 1.219, -14.118], [-1.468, 1.211, -14.101], [-12.065, 2.449, -14.095], [-7.867, 5.009, -14.1], [-9.924, 3.686, -14.088], [-3.555, 2.479, -14.065], [-2.095, 5.062, -12.322], [-10.552, 5.073, -12.319], [-4.165, 1.102, -12.217], [-8.501, 1.138, -12.211], [-6.345, 5.093, -12.215], [-6.332, 2.348, -12.223], [-12.717, 3.803, -12.19], [-12.716, 1.11, -12.169], [-8.375, 3.631, -11.995], [-4.316, 3.63, -11.988], [-10.681, 2.512, -11.959], [-2.009, 2.53, -11.956], [-11.153, 3.195, -10.182], [-1.605, 3.184, -10.162], [-11.167, 5.18, -10.09], [-4.787, 0.052, -10.085], [-7.97, 0.06, -10.088], [-1.592, 5.169, -10.08], [-4.761, 3.294, -10.09], [-7.988, 3.303, -10.092], [-12.752, 2.558, -9.258], [-9.562, 2.596, -9.221], [-3.192, 2.586, -9.211], [-6.378, 2.648, -9.209], [-0.001, 0.609, -9.173], [-9.58, 0.651, -9.162], [-3.179, 0.642, -9.157], [-6.378, 0.693, -9.159], [-12.753, 3.215, -7.394], [-9.571, 3.236, -7.363], [-9.565, 5.187, -7.331], [-12.753, 5.168, -7.33], [-6.378, 5.208, -7.33], [-3.185, 3.232, -7.356], [-3.19, 5.183, -7.327], [-6.377, 3.255, -7.355], [-1.59, 0.63, -6.428], [-11.164, 0.631, -6.428], [-7.975, 0.646, -6.425], [-4.782, 0.645, -6.423], [-1.589, 2.586, -6.448], [-11.163, 2.587, -6.449], [-7.974, 2.602, -6.442], [-4.781, 2.6, -6.439], [-4.783, 0.0, -4.588], [-4.783, 3.24, -4.599], [-1.593, -0.004, -4.589], [-1.592, 3.234, -4.606], [-11.159, -0.003, -4.589], [-11.162, 3.235, -4.607], [-7.971, 0.001, -4.589], [-7.972, 3.24, -4.601], [-6.377, 2.599, -3.682], [-6.377, 0.642, -3.682], [-3.188, 2.599, -3.682], [-3.188, 0.642, -3.682], [0.0, 2.599, -3.682], [0.0, 0.642, -3.682], [-9.565, 2.599, -3.682], [-9.565, 0.642, -3.682], [-3.188, 0.002, -1.841], [-3.188, 3.239, -1.841], [0.0, 0.002, -1.841], [0.0, 3.239, -1.841], [-9.565, 0.002, -1.841], [-9.565, 3.239, -1.841], [-6.377, 0.002, -1.841], [-6.377, 3.239, -1.841], [-4.783, 2.599, -0.92], [-4.783, 0.642, -0.92], [-1.594, 2.599, -0.92], [-1.594, 0.642, -0.92], [-11.16, 2.599, -0.92], [-11.16, 0.642, -0.92], [-7.971, 2.599, -0.92], [-7.971, 0.642, -0.92], [-1.594, 0.002, 0.92], [-1.594, 3.239, 0.92], [-11.16, 0.002, 0.92], [-11.16, 3.239, 0.92], [-7.971, 0.002, 0.92], [-7.971, 3.239, 0.92], [-4.783, 0.002, 0.92], [-4.783, 3.239, 0.92], [-3.188, 2.599, 1.841], [-3.188, 0.642, 1.841], [0.0, 2.599, 1.841], [0.0, 0.642, 1.841], [-9.565, 2.599, 1.841], [-9.565, 0.642, 1.841], [-6.377, 2.599, 1.841], [-6.377, 0.642, 1.841], [0.0, 0.002, 3.682], [0.0, 3.239, 3.682], [-9.565, 0.002, 3.682], [-9.565, 3.239, 3.682], [-6.377, 0.002, 3.682], [-6.377, 3.239, 3.682], [-3.188, 0.002, 3.682], [-3.188, 3.239, 3.682], [-1.595, 2.598, 4.583], [-1.595, 0.643, 4.601], [-11.159, 2.596, 4.587], [-11.16, 0.638, 4.614], [-7.97, 2.597, 4.582], [-7.971, 0.642, 4.601], [-4.782, 2.602, 4.591], [-4.783, 0.645, 4.611], [-7.968, 5.196, 6.441], [-1.596, 5.198, 6.44], [-1.595, 3.246, 6.414], [-7.97, 3.243, 6.415], [-4.783, 3.252, 6.429], [-11.16, 3.233, 6.428], [-4.783, 5.209, 6.458], [-11.16, 5.19, 6.459], [-9.556, 2.585, 7.311], [-0.009, 2.588, 7.313], [-6.38, 2.61, 7.325], [-3.184, 2.612, 7.325], [-6.389, 0.657, 7.382], [-9.554, 0.633, 7.382], [-3.177, 0.66, 7.38], [-0.013, 0.636, 7.382], [-9.555, 3.228, 9.142], [-0.011, 3.234, 9.144], [-3.168, 3.292, 9.147], [-6.396, 3.286, 9.148], [-9.546, 5.171, 9.236], [-0.019, 5.176, 9.237], [-3.191, 5.238, 9.241], [-6.375, 5.233, 9.245], [-11.159, 2.573, 10.019], [-4.78, 2.695, 10.063], [-4.783, 0.74, 10.079], [-11.159, 0.606, 10.086], [-7.973, 2.645, 10.095], [-1.592, 2.655, 10.102], [-7.988, 0.637, 10.27], [-1.583, 0.65, 10.268], [-11.166, 5.222, 11.915], [-2.564, 5.132, 11.958], [-4.786, 1.14, 11.967], [-7.015, 5.165, 11.97], [-0.583, 1.242, 12.02], [-8.993, 1.28, 12.026], [-0.52, 3.811, 12.121], [-9.068, 3.81, 12.126], [-4.8, 3.883, 12.148], [-2.729, 2.602, 12.204], [-6.876, 2.616, 12.206], [-11.186, 2.577, 12.29], [-9.705, 5.186, 14.006], [-5.488, 5.189, 14.017], [-3.32, 1.217, 14.018], [-5.371, 2.536, 14.03], [-1.195, 5.154, 14.035], [-11.856, 1.217, 14.041], [-3.305, 3.93, 14.041], [-7.559, 1.263, 14.05], [-11.799, 3.933, 14.053], [-7.562, 3.898, 14.052], [-1.17, 2.553, 14.046], [-9.652, 2.533, 14.063], [-1.825, 1.268, 15.98], [-1.825, 3.858, 15.989], [-3.936, 2.564, 15.985], [-6.077, 1.281, 15.989], [-3.964, 5.168, 15.988], [-6.071, 3.866, 15.981], [-8.196, 2.573, 16.006], [-10.333, 1.264, 15.989], [-8.207, 5.169, 15.99], [-10.321, 3.873, 15.99], [-12.443, 2.566, 15.984], [-12.465, 5.16, 16.006], [-2.47, 2.564, 17.944], [-2.469, 5.161, 17.929], [-4.595, 3.867, 17.938], [-6.722, 2.574, 17.946], [-4.6, 1.263, 17.943], [-6.722, 5.165, 17.946], [-8.848, 3.872, 17.949], [-10.966, 2.565, 17.946], [-8.847, 1.268, 17.946], [-10.977, 5.168, 17.952], [-0.337, 3.852, 17.936], [-0.341, 1.274, 17.941], [-3.115, 3.875, 19.893], [-3.116, 1.251, 19.887], [-5.251, 5.16, 19.915], [-7.364, 3.866, 19.911], [-5.24, 2.568, 19.88], [-7.369, 1.275, 19.897], [-9.501, 5.174, 19.902], [-11.606, 3.857, 19.903], [-9.482, 2.563, 19.897], [-11.625, 1.274, 19.923], [-0.976, 5.144, 19.852], [-0.979, 2.569, 19.893]]}, "structure_relaxed_in_r2scan": {"lattice_angstrom": [[0.0, 5.194, 0.0], [-12.754, 0.0, 0.0], [4.004, 0.148, 36.132]], "species": ["Ni", "Ni", "Ni", "Ni", "Ni", "Ni", "Ni", "Ni", "Ni", "Ni", "Ni", "Ni", "Ni", "Ni", "Ni", "Ni", "Ni", "Ga", "Ni", "Ni", "Ni", "Ni", "Ni", "Ni", "N", "N", "Ga", "Ga", "Ga", "Ga", "N", "N", "Ga", "Ga", "Ga", "Ga", "N", "N", "N", "N", "N", "N", "Ga", "Ga", "Ga", "N", "Ga", "N", "N", "N", "N", "N", "Ga", "Ga", "Ga", "Ga", "Ga", "N", "Ga", "N", "Ga", "N", "Ga", "N", "Ga", "N", "Ga", "N", "Ga", "N", "Ga", "N", "Ga", "N", "Ga", "N", "Ga", "N", "Ga", "N", "Ga", "N", "Ga", "N", "Ga", "N", "Ga", "N", "Ga", "N", "Ga", "N", "Ga", "N", "Ga", "N", "Ga", "N", "Ga", "N", "Ga", "N", "Ga", "N", "Ga", "N", "Ga", "N", "Ga", "N", "Ga", "N", "Ga", "N", "Ga", "N", "Ga", "N", "Ga", "N", "Ga", "Ga", "N", "N", "N", "N", "Ga", "Ga", "Ga", "Ga", "Ga", "Ga", "N", "N", "N", "N", "N", "N", "N", "N", "Ga", "Ga", "Ga", "Ga", "Ga", "Ga", "N", "N", "Ga", "Ga", "N", "N", "Ni", "Ni", "Ni", "Ni", "Ni", "Ni", "Ni", "Ni", "Ni", "Ni", "Ni", "Ni", "Ni", "Ni", "Ni", "Ni", "Ni", "Ni", "Ni", "Ni", "Ni", "Ni", "Ni", "Ni", "Ni", "Ni", "Ni", "Ni", "Ni", "Ni", "Ni", "Ni", "Ni", "Ni", "Ni", "Ni", "Ni", "Ni", "Ni", "Ni", "Ni", "Ni", "Ni", "Ni", "Ni", "Ni", "Ni", "Ni", "Ni", "Ni", "Ni", "Ni", "Ni", "Ni", "Ni", "Ni", "Ni", "Ni", "Ni", "Ni"], "cartesian_positions_angstrom": [[-5.654, 1.094, -14.241], [-12.076, 5.014, -14.172], [-7.837, 2.425, -14.202], [-1.436, 3.691, -14.15], [-3.59, 4.959, -14.166], [-5.696, 3.73, -14.186], [-9.949, 1.187, -14.171], [-1.449, 1.17, -14.127], [-12.066, 2.416, -14.134], [-7.845, 4.988, -14.144], [-9.926, 3.671, -14.122], [-3.55, 2.448, -14.102], [-2.126, 5.042, -12.327], [-10.56, 5.063, -12.339], [-4.197, 1.078, -12.251], [-8.498, 1.099, -12.251], [-6.363, 5.088, -12.245], [-6.342, 2.351, -12.253], [-12.713, 3.75, -12.185], [-12.742, 1.048, -12.191], [-8.394, 3.632, -12.019], [-4.313, 3.629, -12.01], [-10.669, 2.45, -11.985], [-2.023, 2.476, -11.974], [-11.168, 3.21, -10.172], [-1.596, 3.206, -10.143], [-11.156, 5.186, -10.086], [-4.784, 0.055, -10.088], [-7.969, 0.061, -10.092], [-1.595, 5.178, -10.071], [-4.762, 3.308, -10.075], [-7.991, 3.316, -10.073], [-12.754, 2.578, -9.24], [-9.57, 2.614, -9.224], [-3.188, 2.607, -9.212], [-6.379, 2.66, -9.214], [0.003, 0.628, -9.172], [-9.576, 0.667, -9.155], [-3.18, 0.661, -9.15], [-6.376, 0.706, -9.158], [-12.753, 3.228, -7.379], [-9.573, 3.244, -7.359], [-9.564, 5.195, -7.332], [-12.752, 5.179, -7.329], [-6.377, 5.212, -7.335], [-3.184, 3.242, -7.351], [-3.192, 5.192, -7.326], [-6.377, 3.261, -7.353], [-1.59, 0.639, -6.428], [-11.162, 0.64, -6.427], [-7.973, 0.653, -6.425], [-4.783, 0.652, -6.423], [-1.591, 2.594, -6.444], [-11.162, 2.595, -6.444], [-7.974, 2.608, -6.444], [-4.782, 2.607, -6.44], [-4.784, 0.002, -4.591], [-4.783, 3.242, -4.597], [-1.594, -0.002, -4.591], [-1.592, 3.237, -4.602], [-11.16, -0.001, -4.591], [-11.161, 3.238, -4.602], [-7.971, 0.002, -4.592], [-7.972, 3.242, -4.6], [-6.377, 2.599, -3.682], [-6.377, 0.642, -3.682], [-3.188, 2.599, -3.682], [-3.188, 0.642, -3.682], [0.0, 2.599, -3.682], [0.0, 0.642, -3.682], [-9.565, 2.599, -3.682], [-9.565, 0.642, -3.682], [-3.188, 0.002, -1.841], [-3.188, 3.239, -1.841], [0.0, 0.002, -1.841], [0.0, 3.239, -1.841], [-9.565, 0.002, -1.841], [-9.565, 3.239, -1.841], [-6.377, 0.002, -1.841], [-6.377, 3.239, -1.841], [-4.783, 2.599, -0.92], [-4.783, 0.642, -0.92], [-1.594, 2.599, -0.92], [-1.594, 0.642, -0.92], [-11.16, 2.599, -0.92], [-11.16, 0.642, -0.92], [-7.971, 2.599, -0.92], [-7.971, 0.642, -0.92], [-1.594, 0.002, 0.92], [-1.594, 3.239, 0.92], [-11.16, 0.002, 0.92], [-11.16, 3.239, 0.92], [-7.971, 0.002, 0.92], [-7.971, 3.239, 0.92], [-4.783, 0.002, 0.92], [-4.783, 3.239, 0.92], [-3.188, 2.599, 1.841], [-3.188, 0.642, 1.841], [0.0, 2.599, 1.841], [0.0, 0.642, 1.841], [-9.565, 2.599, 1.841], [-9.565, 0.642, 1.841], [-6.377, 2.599, 1.841], [-6.377, 0.642, 1.841], [0.0, 0.002, 3.682], [0.0, 3.239, 3.682], [-9.565, 0.002, 3.682], [-9.565, 3.239, 3.682], [-6.377, 0.002, 3.682], [-6.377, 3.239, 3.682], [-3.188, 0.002, 3.682], [-3.188, 3.239, 3.682], [-1.595, 2.597, 4.581], [-1.595, 0.644, 4.594], [-11.159, 2.595, 4.586], [-11.159, 0.64, 4.604], [-7.97, 2.596, 4.582], [-7.97, 0.644, 4.595], [-4.782, 2.601, 4.589], [-4.783, 0.646, 4.605], [-7.967, 5.197, 6.433], [-1.596, 5.198, 6.432], [-1.596, 3.246, 6.409], [-7.968, 3.245, 6.41], [-4.782, 3.255, 6.421], [-11.158, 3.236, 6.422], [-4.782, 5.21, 6.45], [-11.158, 5.191, 6.446], [-9.555, 2.586, 7.307], [-0.009, 2.587, 7.304], [-6.377, 2.61, 7.319], [-3.186, 2.612, 7.319], [-6.386, 0.66, 7.363], [-9.554, 0.636, 7.358], [-3.177, 0.662, 7.361], [-0.008, 0.638, 7.356], [-9.552, 3.235, 9.136], [-0.01, 3.238, 9.131], [-3.171, 3.298, 9.136], [-6.39, 3.296, 9.136], [-9.547, 5.18, 9.215], [-0.012, 5.183, 9.213], [-3.184, 5.248, 9.227], [-6.374, 5.245, 9.23], [-11.161, 2.564, 10.011], [-4.78, 2.69, 10.062], [-4.778, 0.747, 10.053], [-11.155, 0.61, 10.058], [-7.966, 2.631, 10.08], [-1.594, 2.641, 10.083], [-7.984, 0.647, 10.209], [-1.575, 0.655, 10.206], [-11.145, 5.206, 11.94], [-2.544, 5.127, 11.986], [-4.765, 1.142, 11.988], [-6.969, 5.153, 11.997], [-0.555, 1.232, 12.033], [-8.958, 1.258, 12.045], [-0.482, 3.781, 12.138], [-9.02, 3.779, 12.153], [-4.76, 3.866, 12.18], [-2.68, 2.61, 12.224], [-6.829, 2.619, 12.208], [-11.144, 2.579, 12.296], [-9.671, 5.174, 14.038], [-5.444, 5.175, 14.053], [-3.292, 1.219, 14.05], [-5.372, 2.528, 14.07], [-1.155, 5.148, 14.07], [-11.814, 1.219, 14.071], [-3.293, 3.916, 14.086], [-7.527, 1.26, 14.081], [-11.79, 3.919, 14.081], [-7.546, 3.883, 14.076], [-1.157, 2.545, 14.068], [-9.644, 2.53, 14.094], [-1.823, 1.263, 16.033], [-1.823, 3.853, 16.042], [-3.941, 2.556, 16.045], [-6.077, 1.268, 16.039], [-3.958, 5.158, 16.044], [-6.078, 3.858, 16.033], [-8.198, 2.565, 16.059], [-10.328, 1.263, 16.044], [-8.205, 5.163, 16.047], [-10.326, 3.868, 16.051], [-12.448, 2.558, 16.036], [-12.458, 5.158, 16.054], [-2.486, 2.558, 18.02], [-2.494, 5.156, 18.004], [-4.611, 3.862, 18.02], [-6.734, 2.566, 18.025], [-4.621, 1.258, 18.013], [-6.745, 5.155, 18.019], [-8.864, 3.866, 18.029], [-10.984, 2.562, 18.029], [-8.872, 1.265, 18.023], [-10.998, 5.164, 18.028], [-0.355, 3.853, 18.015], [-0.365, 1.269, 18.014], [-3.153, 3.868, 19.99], [-3.156, 1.254, 19.986], [-5.287, 5.156, 20.006], [-7.404, 3.861, 20.014], [-5.286, 2.562, 19.976], [-7.412, 1.265, 19.993], [-9.538, 5.167, 20.01], [-11.645, 3.855, 20.006], [-9.526, 2.56, 20.008], [-11.66, 1.27, 20.017], [-1.016, 5.15, 19.95], [-1.017, 2.571, 19.989]]}}, {"contact_face": "(100)", "contact_strains_percent": [5.6, 3.7], "area_angstrom2": 66.2, "formula": "Ga64N64Ni80", "electron_barrier_eV": 1.36, "hole_barrier_eV": 1.8, "interface_energy_J_per_m2": 2.03, "k_mesh": [6, 2, 1], "largest_force_eV_per_angstrom": 0.054, "relaxation_settled": true, "thickest_mixed_layer_angstrom": 0.0, "contact_atoms": 80, "contact_atoms_over_3.6_angstrom_from_the_semiconductors": 58, "structure_from_the_learned_potential": {"lattice_angstrom": [[0.0, 5.194, 0.0], [-12.754, 0.0, 0.0], [-4.491, -1.279, 35.245]], "species": ["Ni", "Ni", "Ni", "Ni", "Ni", "Ni", "Ni", "Ni", "Ni", "Ni", "Ni", "Ni", "Ni", "Ni", "Ni", "Ni", "Ni", "Ni", "Ni", "Ni", "Ni", "Ni", "Ni", "Ni", "Ni", "Ni", "Ni", "Ni", "Ni", "Ni", "N", "Ga", "Ga", "Ga", "N", "N", "Ga", "N", "Ga", "Ga", "Ga", "Ga", "N", "N", "N", "N", "N", "N", "Ga", "Ga", "Ga", "Ga", "N", "N", "N", "N", "N", "N", "Ga", "Ga", "Ga", "Ga", "Ga", "N", "Ga", "N", "Ga", "N", "Ga", "N", "Ga", "N", "Ga", "N", "Ga", "N", "Ga", "N", "Ga", "N", "Ga", "N", "Ga", "N", "Ga", "N", "Ga", "N", "Ga", "N", "Ga", "N", "Ga", "N", "Ga", "N", "Ga", "N", "Ga", "N", "Ga", "N", "Ga", "N", "Ga", "N", "Ga", "N", "Ga", "N", "Ga", "N", "Ga", "N", "Ga", "N", "Ga", "N", "Ga", "N", "Ga", "N", "Ga", "N", "Ga", "N", "Ga", "Ga", "Ga", "Ga", "N", "N", "N", "N", "N", "N", "Ga", "Ga", "Ga", "Ga", "N", "N", "N", "N", "N", "N", "Ga", "Ga", "Ga", "Ga", "N", "Ga", "N", "N", "Ga", "Ga", "Ga", "N", "Ni", "Ni", "Ni", "Ni", "Ni", "Ni", "Ni", "Ni", "Ni", "Ni", "Ni", "Ni", "Ni", "Ni", "Ni", "Ni", "Ni", "Ni", "Ni", "Ni", "Ni", "Ni", "Ni", "Ni", "Ni", "Ni", "Ni", "Ni", "Ni", "Ni", "Ni", "Ni", "Ni", "Ni", "Ni", "Ni", "Ni", "Ni", "Ni", "Ni", "Ni", "Ni", "Ni", "Ni", "Ni", "Ni", "Ni", "Ni", "Ni", "Ni"], "cartesian_positions_angstrom": [[-7.951, 3.269, -15.283], [-5.383, 3.266, -15.277], [-10.524, 3.266, -15.269], [-2.837, 3.261, -15.26], [-0.319, 3.26, -15.256], [-0.309, 0.661, -15.195], [-2.847, 0.661, -15.198], [-10.512, 0.667, -15.178], [-5.395, 0.668, -15.184], [-7.951, 0.67, -15.176], [-9.245, 2.068, -13.646], [-6.661, 2.069, -13.645], [-4.093, 2.028, -13.639], [-11.818, 2.027, -13.634], [-9.244, 4.465, -13.633], [-1.576, 1.989, -13.622], [-6.66, 4.464, -13.633], [-4.093, 4.486, -13.621], [-11.816, 4.488, -13.616], [-1.576, 4.517, -13.604], [-7.952, 0.671, -12.29], [-5.407, 0.669, -12.242], [-10.498, 0.67, -12.24], [-2.874, 0.658, -12.121], [-0.279, 0.657, -12.112], [-10.599, 3.211, -11.913], [-5.303, 3.21, -11.91], [-7.956, 3.218, -11.907], [-2.789, 3.215, -11.888], [-0.363, 3.217, -11.874], [-1.594, 3.271, -10.25], [-1.594, 5.236, -10.148], [-11.188, 5.22, -10.094], [-4.758, 5.219, -10.087], [-11.153, 3.274, -10.095], [-4.792, 3.274, -10.083], [-7.973, 5.212, -10.047], [-7.971, 3.272, -10.031], [-3.187, 2.591, -9.241], [-0.0, 2.59, -9.241], [-9.567, 2.596, -9.199], [-6.377, 2.596, -9.195], [-3.17, 0.655, -9.168], [-0.02, 0.654, -9.167], [-9.581, 0.657, -9.163], [-6.366, 0.658, -9.161], [-0.011, 3.234, -7.39], [-3.178, 3.234, -7.39], [-3.181, 5.186, -7.335], [-0.007, 5.186, -7.334], [-9.572, 5.186, -7.33], [-6.372, 5.186, -7.328], [-9.571, 3.236, -7.346], [-6.374, 3.236, -7.343], [-11.169, 0.639, -6.431], [-7.973, 0.639, -6.43], [-4.774, 0.639, -6.432], [-1.594, 0.639, -6.427], [-1.594, 2.594, -6.448], [-4.774, 2.596, -6.444], [-11.168, 2.596, -6.444], [-7.972, 2.596, -6.433], [-4.781, -0.0, -4.591], [-4.779, 3.237, -4.605], [-1.594, -0.001, -4.589], [-1.594, 3.236, -4.609], [-11.16, -0.0, -4.591], [-11.164, 3.237, -4.605], [-7.971, -0.001, -4.591], [-7.972, 3.238, -4.597], [-6.377, 2.599, -3.682], [-6.377, 0.642, -3.682], [-3.188, 2.599, -3.682], [-3.188, 0.642, -3.682], [0.0, 2.599, -3.682], [0.0, 0.642, -3.682], [-9.565, 2.599, -3.682], [-9.565, 0.642, -3.682], [-3.188, 0.002, -1.841], [-3.188, 3.239, -1.841], [0.0, 0.002, -1.841], [0.0, 3.239, -1.841], [-9.565, 0.002, -1.841], [-9.565, 3.239, -1.841], [-6.377, 0.002, -1.841], [-6.377, 3.239, -1.841], [-4.783, 2.599, -0.92], [-4.783, 0.642, -0.92], [-1.594, 2.599, -0.92], [-1.594, 0.642, -0.92], [-11.16, 2.599, -0.92], [-11.16, 0.642, -0.92], [-7.971, 2.599, -0.92], [-7.971, 0.642, -0.92], [-1.594, 0.002, 0.92], [-1.594, 3.239, 0.92], [-11.16, 0.002, 0.92], [-11.16, 3.239, 0.92], [-7.971, 0.002, 0.92], [-7.971, 3.239, 0.92], [-4.783, 0.002, 0.92], [-4.783, 3.239, 0.92], [-3.188, 2.599, 1.841], [-3.188, 0.642, 1.841], [0.0, 2.599, 1.841], [0.0, 0.642, 1.841], [-9.565, 2.599, 1.841], [-9.565, 0.642, 1.841], [-6.377, 2.599, 1.841], [-6.377, 0.642, 1.841], [0.0, 0.002, 3.682], [0.0, 3.239, 3.682], [-9.565, 0.002, 3.682], [-9.565, 3.239, 3.682], [-6.377, 0.002, 3.682], [-6.377, 3.239, 3.682], [-3.188, 0.002, 3.682], [-3.188, 3.239, 3.682], [-1.595, 2.599, 4.592], [-1.599, 0.642, 4.604], [-11.159, 2.598, 4.592], [-11.16, 0.643, 4.596], [-7.97, 2.599, 4.592], [-7.967, 0.642, 4.604], [-4.782, 2.598, 4.589], [-4.783, 0.641, 4.608], [-11.159, 5.2, 6.433], [-1.602, 5.2, 6.444], [-7.963, 5.2, 6.444], [-4.782, 5.198, 6.447], [-4.782, 3.243, 6.426], [-7.961, 3.243, 6.431], [-1.603, 3.243, 6.431], [-11.158, 3.243, 6.431], [-0.004, 0.648, 7.344], [-9.561, 0.647, 7.345], [-0.004, 2.598, 7.329], [-9.558, 2.598, 7.33], [-3.195, 2.598, 7.334], [-6.369, 2.598, 7.334], [-3.2, 0.646, 7.389], [-6.366, 0.646, 7.39], [-9.55, 3.268, 9.163], [-0.012, 3.268, 9.162], [-3.208, 3.265, 9.165], [-6.357, 3.265, 9.165], [0.0, 5.206, 9.198], [-9.563, 5.206, 9.198], [-6.376, 5.2, 9.241], [-3.189, 5.2, 9.241], [-11.159, 0.691, 10.03], [-11.157, 2.63, 10.048], [-1.586, 0.693, 10.087], [-7.978, 0.692, 10.09], [-1.62, 2.638, 10.088], [-7.941, 2.639, 10.093], [-4.782, 2.656, 10.148], [-4.783, 0.69, 10.25], [-5.998, 0.641, 11.876], [-3.572, 0.641, 11.877], [-11.167, 0.642, 11.905], [-1.059, 0.635, 11.908], [-8.514, 0.634, 11.91], [-6.085, 3.282, 12.113], [-3.488, 3.282, 12.114], [-8.622, 3.296, 12.236], [-0.955, 3.295, 12.235], [-11.168, 3.298, 12.285], [-4.787, 1.945, 13.596], [-7.305, 1.915, 13.609], [-2.271, 1.915, 13.611], [-9.876, 1.892, 13.624], [-4.788, 4.608, 13.625], [-12.46, 1.892, 13.626], [-7.304, 4.645, 13.641], [-2.273, 4.646, 13.642], [-12.461, 4.687, 13.652], [-9.878, 4.687, 13.651], [-11.169, 3.279, 15.178], [-8.61, 3.276, 15.179], [-0.972, 3.276, 15.186], [-3.519, 3.27, 15.199], [-6.058, 3.27, 15.196], [-3.529, 0.697, 15.256], [-6.048, 0.696, 15.252], [-8.598, 0.703, 15.266], [-0.985, 0.703, 15.274], [-11.17, 0.706, 15.28], [-7.335, 4.564, 16.804], [-4.79, 4.564, 16.813], [-2.248, 4.565, 16.815], [-12.448, 4.565, 16.811], [-9.888, 4.564, 16.805], [-7.335, 2.002, 16.833], [-4.789, 1.997, 16.843], [-2.248, 2.003, 16.846], [-12.449, 2.01, 16.843], [-9.888, 2.009, 16.835], [-6.067, 3.3, 18.422], [-3.524, 3.304, 18.432], [-0.972, 3.311, 18.433], [-11.163, 3.311, 18.426], [-8.608, 3.305, 18.422], [-6.068, 0.664, 18.408], [-3.522, 0.663, 18.418], [-0.969, 0.665, 18.418], [-11.164, 0.666, 18.409], [-8.611, 0.665, 18.407]]}, "structure_relaxed_in_r2scan": {"lattice_angstrom": [[0.0, 5.194, 0.0], [-12.754, 0.0, 0.0], [-4.491, -1.286, 35.538]], "species": ["Ni", "Ni", "Ni", "Ni", "Ni", "Ni", "Ni", "Ni", "Ni", "Ni", "Ni", "Ni", "Ni", "Ni", "Ni", "Ni", "Ni", "Ni", "Ni", "Ni", "Ni", "Ni", "Ni", "Ni", "Ni", "Ni", "Ni", "Ni", "Ni", "Ni", "N", "Ga", "Ga", "Ga", "N", "N", "Ga", "N", "Ga", "Ga", "Ga", "Ga", "N", "N", "N", "N", "N", "N", "Ga", "Ga", "Ga", "Ga", "N", "N", "N", "N", "N", "N", "Ga", "Ga", "Ga", "Ga", "Ga", "N", "Ga", "N", "Ga", "N", "Ga", "N", "Ga", "N", "Ga", "N", "Ga", "N", "Ga", "N", "Ga", "N", "Ga", "N", "Ga", "N", "Ga", "N", "Ga", "N", "Ga", "N", "Ga", "N", "Ga", "N", "Ga", "N", "Ga", "N", "Ga", "N", "Ga", "N", "Ga", "N", "Ga", "N", "Ga", "N", "Ga", "N", "Ga", "N", "Ga", "N", "Ga", "N", "Ga", "N", "Ga", "N", "Ga", "N", "Ga", "N", "Ga", "N", "Ga", "Ga", "Ga", "Ga", "N", "N", "N", "N", "N", "N", "Ga", "Ga", "Ga", "Ga", "N", "N", "N", "N", "N", "N", "Ga", "Ga", "Ga", "Ga", "N", "Ga", "N", "N", "Ga", "Ga", "Ga", "N", "Ni", "Ni", "Ni", "Ni", "Ni", "Ni", "Ni", "Ni", "Ni", "Ni", "Ni", "Ni", "Ni", "Ni", "Ni", "Ni", "Ni", "Ni", "Ni", "Ni", "Ni", "Ni", "Ni", "Ni", "Ni", "Ni", "Ni", "Ni", "Ni", "Ni", "Ni", "Ni", "Ni", "Ni", "Ni", "Ni", "Ni", "Ni", "Ni", "Ni", "Ni", "Ni", "Ni", "Ni", "Ni", "Ni", "Ni", "Ni", "Ni", "Ni"], "cartesian_positions_angstrom": [[-7.948, 3.268, -15.366], [-5.377, 3.265, -15.358], [-10.526, 3.264, -15.352], [-2.832, 3.259, -15.343], [-0.316, 3.259, -15.341], [-0.303, 0.669, -15.299], [-2.85, 0.67, -15.3], [-10.5, 0.675, -15.282], [-5.4, 0.674, -15.286], [-7.947, 0.676, -15.277], [-9.239, 2.069, -13.696], [-6.659, 2.072, -13.694], [-4.086, 2.029, -13.681], [-11.819, 2.026, -13.677], [-9.241, 4.478, -13.692], [-1.572, 1.988, -13.658], [-6.657, 4.477, -13.691], [-4.088, 4.498, -13.677], [-11.815, 4.5, -13.674], [-1.572, 4.52, -13.657], [-7.95, 0.677, -12.312], [-5.4, 0.676, -12.271], [-10.5, 0.676, -12.269], [-2.862, 0.652, -12.15], [-0.287, 0.649, -12.14], [-10.565, 3.242, -11.954], [-5.328, 3.243, -11.947], [-7.956, 3.254, -11.932], [-2.8, 3.228, -11.885], [-0.344, 3.226, -11.865], [-1.593, 3.274, -10.181], [-1.594, 5.225, -10.134], [-11.181, 5.213, -10.095], [-4.765, 5.213, -10.087], [-11.177, 3.274, -10.09], [-4.772, 3.276, -10.076], [-7.973, 5.207, -10.049], [-7.974, 3.276, -10.018], [-3.182, 2.598, -9.212], [-0.008, 2.597, -9.209], [-9.577, 2.604, -9.205], [-6.371, 2.605, -9.201], [-3.175, 0.662, -9.164], [-0.014, 0.662, -9.163], [-9.582, 0.664, -9.161], [-6.366, 0.664, -9.158], [-0.009, 3.239, -7.364], [-3.18, 3.239, -7.364], [-3.184, 5.188, -7.332], [-0.005, 5.188, -7.331], [-9.571, 5.189, -7.332], [-6.373, 5.189, -7.33], [-9.574, 3.24, -7.344], [-6.371, 3.24, -7.341], [-11.167, 0.643, -6.427], [-7.973, 0.643, -6.429], [-4.776, 0.643, -6.427], [-1.594, 0.642, -6.424], [-1.595, 2.596, -6.436], [-4.779, 2.598, -6.438], [-11.164, 2.597, -6.438], [-7.973, 2.599, -6.438], [-4.782, -0.0, -4.591], [-4.78, 3.239, -4.598], [-1.594, -0.0, -4.588], [-1.594, 3.24, -4.599], [-11.16, -0.0, -4.591], [-11.163, 3.239, -4.598], [-7.971, -0.001, -4.593], [-7.972, 3.239, -4.596], [-6.377, 2.599, -3.682], [-6.377, 0.642, -3.682], [-3.188, 2.599, -3.682], [-3.188, 0.642, -3.682], [0.0, 2.599, -3.682], [0.0, 0.642, -3.682], [-9.565, 2.599, -3.682], [-9.565, 0.642, -3.682], [-3.188, 0.002, -1.841], [-3.188, 3.239, -1.841], [0.0, 0.002, -1.841], [0.0, 3.239, -1.841], [-9.565, 0.002, -1.841], [-9.565, 3.239, -1.841], [-6.377, 0.002, -1.841], [-6.377, 3.239, -1.841], [-4.783, 2.599, -0.92], [-4.783, 0.642, -0.92], [-1.594, 2.599, -0.92], [-1.594, 0.642, -0.92], [-11.16, 2.599, -0.92], [-11.16, 0.642, -0.92], [-7.971, 2.599, -0.92], [-7.971, 0.642, -0.92], [-1.594, 0.002, 0.92], [-1.594, 3.239, 0.92], [-11.16, 0.002, 0.92], [-11.16, 3.239, 0.92], [-7.971, 0.002, 0.92], [-7.971, 3.239, 0.92], [-4.783, 0.002, 0.92], [-4.783, 3.239, 0.92], [-3.188, 2.599, 1.841], [-3.188, 0.642, 1.841], [0.0, 2.599, 1.841], [0.0, 0.642, 1.841], [-9.565, 2.599, 1.841], [-9.565, 0.642, 1.841], [-6.377, 2.599, 1.841], [-6.377, 0.642, 1.841], [0.0, 0.002, 3.682], [0.0, 3.239, 3.682], [-9.565, 0.002, 3.682], [-9.565, 3.239, 3.682], [-6.377, 0.002, 3.682], [-6.377, 3.239, 3.682], [-3.188, 0.002, 3.682], [-3.188, 3.239, 3.682], [-1.595, 2.598, 4.588], [-1.597, 0.644, 4.594], [-11.16, 2.598, 4.59], [-11.159, 0.644, 4.592], [-7.971, 2.598, 4.588], [-7.968, 0.644, 4.595], [-4.783, 2.598, 4.585], [-4.783, 0.645, 4.595], [-11.159, 5.201, 6.433], [-1.598, 5.199, 6.433], [-7.967, 5.199, 6.433], [-4.783, 5.197, 6.43], [-4.783, 3.245, 6.419], [-7.964, 3.245, 6.422], [-1.601, 3.245, 6.422], [-11.159, 3.246, 6.424], [-0.007, 0.65, 7.333], [-9.558, 0.65, 7.334], [-0.005, 2.598, 7.323], [-9.56, 2.598, 7.324], [-3.194, 2.597, 7.323], [-6.372, 2.598, 7.323], [-3.198, 0.649, 7.355], [-6.368, 0.649, 7.355], [-9.551, 3.272, 9.15], [-0.013, 3.272, 9.149], [-3.203, 3.27, 9.152], [-6.363, 3.27, 9.152], [-0.008, 5.212, 9.193], [-9.557, 5.212, 9.194], [-6.37, 5.205, 9.201], [-3.196, 5.205, 9.201], [-11.159, 0.692, 10.004], [-11.159, 2.622, 10.038], [-1.608, 0.692, 10.067], [-7.956, 0.692, 10.071], [-1.614, 2.628, 10.078], [-7.951, 2.628, 10.08], [-4.783, 2.64, 10.12], [-4.783, 0.69, 10.168], [-6.017, 0.636, 11.855], [-3.562, 0.637, 11.86], [-11.166, 0.657, 11.916], [-1.032, 0.646, 11.932], [-8.548, 0.646, 11.934], [-6.077, 3.268, 12.121], [-3.5, 3.269, 12.124], [-8.618, 3.292, 12.251], [-0.962, 3.294, 12.251], [-11.168, 3.293, 12.295], [-4.788, 1.936, 13.627], [-7.302, 1.914, 13.646], [-2.274, 1.914, 13.647], [-9.878, 1.893, 13.662], [-4.789, 4.596, 13.641], [-12.46, 1.893, 13.662], [-7.297, 4.636, 13.662], [-2.281, 4.638, 13.664], [-12.46, 4.681, 13.682], [-9.876, 4.68, 13.682], [-11.169, 3.276, 15.254], [-8.616, 3.272, 15.258], [-0.964, 3.274, 15.262], [-3.514, 3.266, 15.278], [-6.061, 3.266, 15.276], [-3.531, 0.688, 15.318], [-6.046, 0.687, 15.315], [-8.591, 0.693, 15.328], [-0.988, 0.693, 15.333], [-11.168, 0.697, 15.343], [-7.334, 4.559, 16.922], [-4.789, 4.559, 16.93], [-2.246, 4.56, 16.929], [-12.447, 4.56, 16.924], [-9.885, 4.561, 16.92], [-7.336, 1.997, 16.945], [-4.788, 1.992, 16.953], [-2.242, 1.998, 16.954], [-12.447, 2.003, 16.953], [-9.887, 2.002, 16.945], [-6.065, 3.293, 18.582], [-3.52, 3.296, 18.591], [-0.97, 3.302, 18.594], [-11.161, 3.302, 18.588], [-8.608, 3.298, 18.585], [-6.067, 0.663, 18.564], [-3.518, 0.662, 18.572], [-0.966, 0.664, 18.571], [-11.162, 0.666, 18.562], [-8.612, 0.664, 18.562]]}}], "notes_on_the_results": {"notes": ["the search could add or remove atoms at the chemical potentials given, as if from a reservoir, and the interface energy includes what that gained; had the two crystals been their only source, with pure elements left over, the same cells would give 2.14 J/m², or less if those elements reacted in turn", "the learned potential has no spin; in r²SCAN the moments were started parallel, and some may have turned over; no other start was tried, though another order may lie lower, and the real crystal may be antiferromagnetic or nonmagnetic"]}, "run_times": ["structure search with the learned potential PET-MAD, 6 runs (160 to 219 atoms): 705 to 1,342 s each on 16 vCPUs (AMD EPYC, Intel Xeon).", "r²SCAN relaxation in our DFT code, 2 runs (208 to 219 atoms): 660 to 955 s each on 16 vCPUs (AMD EPYC).", "r²SCAN single point in our DFT code (219 atoms): 4,279 s on 60 vCPUs (AMD EPYC).", "r²SCAN single point in our DFT code, 3 runs (208 to 212 atoms): 538 to 879 s each on 60 vCPUs (Intel Xeon).", "r²SCAN relaxation in our DFT code, 2 runs (208 to 212 atoms): 807 to 935 s each on 60 vCPUs (Intel Xeon).", "r²SCAN relaxation of the bulk contact, strained and unstrained, in our DFT code, 4 runs (1 atoms): 43 to 163 s each on 4 vCPUs (AMD EPYC, Intel Xeon)."]}